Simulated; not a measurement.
{"formula": "RhAl", "space_group": "Pm-3m", "property": "core-level shift in X-ray photoemission", "of": {"line": "Rh 3d", "reference": "rhodium, in space group 225"}, "method": {"name": "r²SCAN without spin–orbit coupling, with a core electron lifted to the Fermi level on one atom in a supercell of 32 atoms, and the valence electrons relaxed (ΔSCF). Our own script subtracts the reference crystal's result", "program": "VASP 6.6.1", "known_error": "In our tests on 43 lines of metals it missed the measured shifts by 0.3 eV on average, and Pd's and Pt's in intermetallics were about 0.6 too high."}, "notes": ["A positive shift is a higher binding energy than the reference's. The initial-state part is from the level's depth in the ground state, and the screening part is positive where the hole is screened less well than in the reference. Satellites, vibrations and surfaces are left out.", "The level's depth is from the crystal's own cell, and the screening part from two runs of the supercell with the same settings, with the hole and without. There the hole's atom is a species of its own, and the others may have softer PAW files.", "The reference was calculated at its measured structure."], "structure": {"cell": {"a": 2.978}, "sites": [["Rh", "1a", 0, 0, 0], ["Al", "1b", 0.5, 0.5, 0.5]], "relaxed_in": "r²SCAN", "starting_structure": "a calculated one from the Materials Project"}, "values": {"binding_energy_from_the_fermi_level_eV": 307.69, "binding_energy_shift_eV": 0.49, "initial_state_part_eV": 0.11, "screening_part_eV": 0.38, "counted_from": "the Fermi level", "reference_counted_from": "the Fermi level"}, "ground_state": {"method": "r²SCAN", "program": "our DFT code", "energy_above_hull_meV_per_atom": 0, "magnetic_order": "none"}, "run_times": {"this_property": ["VASP, r²SCAN ground state with its core levels, 2 runs: 19 s (1 atom, 25×25×25 k-mesh) and 22 s (2 atoms, 8,788 k-points) on 16 vCPUs (AMD EPYC).", "VASP, r²SCAN ΔSCF core-level binding energy from a ground state and a core-hole run, 2 runs (4×4×4 k-mesh): 3.4 min (32 atoms) and 7.0 min (27 atoms) on 16 vCPUs.", "Together these used 2.9 vCPU-hours.", "Its runs, timed or not, include those on its reference."]}}